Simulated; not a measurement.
{"formula": "La2CoAlO6", "space_group": "R-3", "property": "infrared spectrum", "method": {"name": "r²SCAN+U (U = 2.3 eV on Co), from the harmonic vibrations at Γ and the Born charges", "program": "dft", "known_error": "In our tests of r²SCAN on 200 measured infrared and Raman lines of 41 crystals, half of the frequencies were within 1.6% and nine in ten within 7%, soft ones worst, but no intensity was compared with a measurement."}, "notes": ["By symmetry, the optical modes are 4Ag + 4Eg, seen in Raman spectra alone; and 5Au + 5Eu, seen in infrared spectra alone.", "Only a few kinds of bond are examined in naming a mode's motion, so it may also stretch others.", "The lines are at their harmonic, transverse frequencies. Stability away from Γ wasn't calculated. Intensities are areas, averaged over directions and for a mole of the formula as it's written. A relative one has the largest as 100, and is null where symmetry forbids the line. Brackets give the direction of the field that is absorbed. Only the main shares of the kinetic energy are given.", "The remaining notes are on the crystal's structure and ground state.", "In a compound of low-spin Fe, Co or Ni without moments, the gap in r²SCAN+U can be too wide as well as too narrow."], "caution": "The crystal's structure or ground state is in some doubt; see the notes after the results.", "structure": {"cell": {"a": 5.379, "c": 13.082}, "sites": [["La", "6c", 0, 0, 0.2498], ["Co", "3a", 0, 0, 0], ["Al", "3b", 0, 0, 0.5], ["O", "18f", 0.002, 0.4641, 0.2495]], "relaxed_in": "r²SCAN+U (U = 2.3 eV on Co)", "starting_structure": "a calculated one from the Alexandria database"}, "values": {"infrared_active_lines": 10, "strongest_line_cm-1": 407, "its_intensity_km_per_mol": 3027, "total_intensity_km_per_mol": 9296, "highest_polar_longitudinal_frequency_cm-1": 719, "lines": [{"frequency_cm-1": 52, "symmetry": "Eg", "relative_intensity": null, "raman_active": true, "kinetic_energy": "O 96%"}, {"frequency_cm-1": 139, "symmetry": "Ag", "relative_intensity": null, "raman_active": true, "kinetic_energy": "La 99%"}, {"frequency_cm-1": 155, "symmetry": "Eg", "relative_intensity": null, "raman_active": true, "kinetic_energy": "La 95%"}, {"frequency_cm-1": 158, "symmetry": "Au (∥ c)", "relative_intensity": 29, "raman_active": false, "kinetic_energy": "La 39%, O 38%, Co 19%"}, {"frequency_cm-1": 176, "symmetry": "Eu (⊥ c)", "relative_intensity": 54, "raman_active": false, "kinetic_energy": "La 39%, O 35%, Co 22%"}, {"frequency_cm-1": 185, "symmetry": "Ag", "relative_intensity": null, "raman_active": true, "kinetic_energy": "O 100%"}, {"frequency_cm-1": 300, "symmetry": "Eu (⊥ c)", "relative_intensity": 0, "raman_active": false, "kinetic_energy": "O 98%"}, {"frequency_cm-1": 361, "symmetry": "Au (∥ c)", "relative_intensity": 2, "raman_active": false, "kinetic_energy": "O 98%"}, {"frequency_cm-1": 390, "symmetry": "Au (∥ c)", "relative_intensity": 35, "raman_active": false, "kinetic_energy": "O 55%, Co 36%"}, {"frequency_cm-1": 407, "symmetry": "Eu (⊥ c)", "relative_intensity": 100, "raman_active": false, "kinetic_energy": "O 53%, Co 30%, Al 16%"}, {"frequency_cm-1": 418, "symmetry": "Ag", "relative_intensity": null, "raman_active": true, "kinetic_energy": "O 99%"}, {"frequency_cm-1": 436, "symmetry": "Eu (⊥ c)", "relative_intensity": 14, "raman_active": false, "kinetic_energy": "Al 71%, Co 26%", "motion": "stretches Al–O"}, {"frequency_cm-1": 438, "symmetry": "Au (∥ c)", "relative_intensity": 9, "raman_active": false, "kinetic_energy": "Al 79%, Co 21%", "motion": "stretches Al–O"}, {"frequency_cm-1": 444, "symmetry": "Eg", "relative_intensity": null, "raman_active": true, "kinetic_energy": "O 100%"}, {"frequency_cm-1": 559, "symmetry": "Eg", "relative_intensity": null, "raman_active": true, "kinetic_energy": "O 100%", "motion": "stretches Co–O and Al–O"}, {"frequency_cm-1": 609, "symmetry": "Au (∥ c)", "relative_intensity": 24, "raman_active": false, "kinetic_energy": "O 88%", "motion": "stretches Co–O and Al–O"}, {"frequency_cm-1": 622, "symmetry": "Eu (⊥ c)", "relative_intensity": 40, "raman_active": false, "kinetic_energy": "O 90%", "motion": "stretches Co–O and Al–O"}, {"frequency_cm-1": 761, "symmetry": "Ag", "relative_intensity": null, "raman_active": true, "kinetic_energy": "O 100%", "motion": "stretches Co–O and Al–O"}]}, "ground_state": {"method": "r²SCAN+U", "program": "dft", "energy_above_hull_meV_per_atom": 0, "magnetic_order": "none"}, "notes_on_the_results": {"notes": ["The Born charges, as means over directions and each element's atoms, are 4.40 for La, 2.16 for Co, 3.75 for Al and −2.45 for O.", "The remaining notes are on the crystal's structure and ground state.", "In its magnetic order, a distortion shifts atoms by up to 0.02 Å, which is averaged out in the structure that is given."]}, "run_times": {"this_property": ["r²SCAN+U DFPT Γ-point phonons, permittivity and Born charges with their ground state (10 atoms, 5×5×5 k-mesh, further k-points of its own for the field's response): 42 s on 16 vCPUs (Intel Xeon)."]}}